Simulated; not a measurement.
{"conductor": "VSi2 (C40)", "space_group": "P6_222 (180)", "shape": "a free-standing wire along [2-1-10]", "atoms_in_the_bare_cut's_repeat": "V9Si18", "nominal_diameter_nm_at_r²SCAN's_lattice": 0.97, "series": ["The wires of VSi2 (C40) along [2-1-10]"], "about": "The ballistic conductance counts the channels that are open along the current, with the atoms at rest. It's the most that this perfect periodic structure could pass, with ideal contacts, and isn't a resistivity: a real line conducts far less once it's longer than a mean free path, and roughness can scatter its surface's states most.", "method": "Plane-wave PAW DFT in VASP, in r²SCAN, PBEsol and RPBE, at 450 eV, with the datasets Si and V_pv, about 11 Å of vacuum and no dipole correction. The structure is r²SCAN's, and in PBEsol and RPBE it's scaled evenly to that method's own bulk volume, without being relaxed again. The self-consistent run, which gives the work function, has a Gaussian smearing of 0.06 eV, and k-points that span 60 Å or more. In its fixed potential we took the bands and their slopes at 42 k-points in r²SCAN, on a mesh that is 3 times as fine near the Fermi level. Our own script then continued each level linearly across its cell of that mesh, found the chemical potential at 300 K, and averaged the number of open channels over the electrons' energies. The bulk's values are calculated likewise, along the same direction. The nominal diameter and cross-section are those of a cylinder that holds the conductor's atoms at the bulk's mean volume for an atom. The excess energy is at 0 K, over as much of the bulk crystal as its atoms make. 1 fΩ m² is 10⁻¹⁵ Ω m², and one quantum is 77.5 µS.", "structure_found_by": "Of the round cuts of about this diameter through the crystal, we took the one that breaks the fewest bonds for its girth and keeps near the formula, by a count of bonds and not by DFT. It keeps r²SCAN's bulk lattice along its axis, in the shortest repeat. PBEsol relaxed all its atoms, both as cut and from a shaken start with no symmetry. The shaken one ended no lower, to within 8 meV, so r²SCAN then relaxed the other. Longer repeats and other packings weren't searched, so it needn't be the lowest form, and a real wire might reconstruct or break up. r²SCAN's relaxation has 0.1 eV of smearing, and k-points that span 80 Å or more. With those it also tried a start with parallel moments and one with mixed signs. The cell is 0.311 eV lower with moments, so it was relaxed again with them, and the other methods start from those. Each method's final run also started from larger moments, whose state is taken, with no further relaxation, if it's over 3 meV lower. r²SCAN was also searched again with its final run's settings, from parallel and mixed moments, and the lowest settled state is taken if it's over 3 meV lower, in that method alone and with no further relaxation. Another magnetic order may be lower still.", "tests": "Our sums gave free electrons' exact conductance within 1% in one, two and three dimensions, but they can miscount at a node or a small gap, usually upwards, unless the mesh there is very fine. Several metals' bulk conductances are within about 1% of those that a second code, our DFT code, gave by another method, and CoSi's and CuAl2's within 3%. A finer mesh moved most tested bulks' by at most about 1%. In six wires, of Cu, Ru, Mo, NiAl, CoSi and NbAs, a cutoff of 600 eV, 5 Å more vacuum or denser k-points in the self-consistent run moved r²SCAN's conductance by at most 1.3%, its excess energy by 0.2% and its work function by 0.09 eV (2%). Two other settings matter more. ", "lab_check": "The conductance hasn't been checked against measurements. The work functions missed our check, on 24 clean faces of ten elements, in films of 1.5 nm or more, against Derry, Kern and Worth's recommended values (as arXiv:1902.07811 quotes them). On average r²SCAN's were 0.28 eV (5.9%) off, PBEsol's 0.20 eV (4.2%) and RPBE's 0.41 eV (8.7%), mostly too low, where our mark was 5%. Their changes between faces were 38 to 43% off, against a mark of 35%, though about 89% had the right sign.", "doubts": ["Some of these results are doubtful; see the notes after them."], "results": {"r²SCAN": {"ballistic_conductance_along": {"[2-1-10]": {"in_quanta_of_2e2_over_h": 3.15, "per_area_of_the_cross_section_per_fOhm_m2": 0.328, "the_bulk's_per_fOhm_m2": 0.408, "over_the_bulk's": 0.803, "quanta_with_the_chemical_potential_shifted_by_eV": {"-0.2": 3.16, "-0.1": 2.09, "+0.1": 3.23, "+0.2": 3.43}, "percent_in_the_up_spin": 49, "conductivity_over_the_bulk's_if_all_states_had_one_lifetime": 1.12}}, "density_of_states_at_the_chemical_potential_per_eV_and_atom_of_the_conductor": 0.405, "the_bulk's_density_of_states": 0.635, "work_function_eV": 4.47, "excess_energy_eV_per_atom": 0.692, "excess_energy_per_nominal_surface_J_m2": 2.16, "moments_in_the_atoms'_spheres_muB": {"least": -0.53, "most": 1.73, "sum": 4.92}}, "PBEsol": {"lengths_scaled_by": 0.9987, "ballistic_conductance_along": {"[2-1-10]": {"in_quanta_of_2e2_over_h": 4.12, "per_area_of_the_cross_section_per_fOhm_m2": 0.43, "the_bulk's_per_fOhm_m2": 0.43, "over_the_bulk's": 0.999, "quanta_with_the_chemical_potential_shifted_by_eV": {"-0.2": 4.4, "-0.1": 4.84, "+0.1": 3.57, "+0.2": 2.93}, "percent_in_the_up_spin": 53, "conductivity_over_the_bulk's_if_all_states_had_one_lifetime": 0.984}}, "density_of_states_at_the_chemical_potential_per_eV_and_atom_of_the_conductor": 0.69, "the_bulk's_density_of_states": 0.719, "work_function_eV": 4.51, "excess_energy_eV_per_atom": 0.79, "excess_energy_per_nominal_surface_J_m2": 2.47, "moments_in_the_atoms'_spheres_muB": {"least": -0.01, "most": 0.96, "sum": 2.26}}, "RPBE": {"lengths_scaled_by": 1.0118, "ballistic_conductance_along": {"[2-1-10]": {"in_quanta_of_2e2_over_h": 3.43, "per_area_of_the_cross_section_per_fOhm_m2": 0.348, "the_bulk's_per_fOhm_m2": 0.417, "over_the_bulk's": 0.836, "quanta_with_the_chemical_potential_shifted_by_eV": {"-0.2": 4.43, "-0.1": 4.15, "+0.1": 3.66, "+0.2": 2.9}, "percent_in_the_up_spin": 48, "conductivity_over_the_bulk's_if_all_states_had_one_lifetime": 0.906}}, "density_of_states_at_the_chemical_potential_per_eV_and_atom_of_the_conductor": 0.571, "the_bulk's_density_of_states": 0.732, "work_function_eV": 4.36, "excess_energy_eV_per_atom": 0.629, "excess_energy_per_nominal_surface_J_m2": 1.92, "moments_in_the_atoms'_spheres_muB": {"least": -0.07, "most": 1.31, "sum": 3.28}}}, "agreement_on_the_conductance_per_area": {"[2-1-10]": {"range_across_methods_as_percent_of_their_mean": 28, "it_is": "within 3% of the bulk's in at least one method"}}, "inside_the_wire": {"about": "In r²SCAN. The shares of the conductance along [2-1-10] weigh each state by its projections on the atoms' spheres, which favour d orbitals.", "a_bond_joins_atoms_of_the_ideal_cut_within_A": 2.99, "percent_of_the_bulk's_bonds_lost": 24, "mean_change_in_a_bond's_length_percent": 1.5, "widest_distance_across_between_nuclei_A": 9.2, "percent_of_atoms_that_lost_a_bond": 74, "percent_of_the_conductance_on_those": 73}, "structure_in_r²SCAN": {"repeat_A": [[4.5326, 0.0, 0.0]], "currents'_directions": {"[2-1-10]": [1.0, 0.0, 0.0]}, "atoms_A": [["V", 2.266, 5.075, 9.767], ["Si", 3.432, 4.443, 7.716], ["Si", 1.101, 5.707, 7.716], ["Si", -0.003, 3.838, 9.822], ["Si", 0.003, 6.313, 9.822], ["V", 3.401, 7.077, 7.737], ["V", 1.132, 3.072, 7.737], ["Si", 2.326, 7.643, 9.959], ["Si", 2.207, 2.507, 9.96], ["Si", 1.139, 4.515, 5.563], ["Si", 3.393, 5.635, 5.563], ["Si", 1.165, 4.523, 11.964], ["Si", 3.368, 5.627, 11.964], ["Si", 1.049, 8.334, 7.577], ["Si", 3.484, 1.816, 7.577], ["V", 1.133, 7.03, 5.644], ["V", 3.399, 3.12, 5.644], ["V", 1.132, 6.992, 11.885], ["V", 3.401, 3.158, 11.886], ["V", 0.054, 8.846, 9.836], ["V", -0.054, 1.304, 9.836], ["Si", 3.4, 7.896, 5.142], ["Si", 1.133, 2.254, 5.142], ["Si", 3.398, 8.055, 12.107], ["Si", 1.135, 2.095, 12.107], ["Si", 2.112, 0.469, 8.831], ["Si", 2.42, 9.681, 8.831]], "their_moments_muB": [-0.11, 0.01, 0.01, -0.02, -0.02, -0.52, -0.52, -0.02, -0.02, -0.01, -0.01, -0.01, -0.01, -0.03, -0.03, 0.63, 0.63, 0.87, 0.87, 1.74, 1.74, -0.05, -0.05, -0.04, -0.04, -0.02, -0.02]}, "notes_on_the_results": {"doubts": ["An atom moved by 1.4 Å from the ideal cut, so this has partly rebuilt itself, and may no longer have the named faces or the crystal's packing.", "It has moments in r²SCAN, unlike the bulk in these runs. r²SCAN tends to overestimate a metal's moments, so they may be too large or spurious."]}, "run_times": ["r²SCAN relaxation of a bulk crystal, in VASP, 2 runs (9 atoms): 75 to 182 s each on 16 vCPUs (AMD EPYC, Intel Xeon).", "r²SCAN bands of a bulk crystal, in VASP (9 atoms): 498 s on 32 vCPUs (AMD EPYC).", "PBEsol relaxation of a bulk crystal, in VASP, 2 runs (9 atoms): 41 to 96 s each on 16 vCPUs (AMD EPYC).", "PBEsol bands of a bulk crystal, in VASP (9 atoms): 171 s on 32 vCPUs (AMD EPYC).", "RPBE relaxation of a bulk crystal, in VASP, 2 runs (9 atoms): 20 to 122 s each on 16 vCPUs (AMD EPYC, Intel Xeon).", "RPBE bands of a bulk crystal, in VASP (9 atoms): 220 s on 32 vCPUs (AMD EPYC).", "PBEsol relaxation of a wire, in VASP, which ended unfinished, 2 runs (27 atoms): 1,165 to 2,173 s each on 32 vCPUs (AMD EPYC, Intel Xeon).", "PBEsol relaxation of a wire, in VASP, 2 runs (27 atoms): 406 to 1,016 s each on 32 vCPUs (AMD EPYC, Intel Xeon).", "r²SCAN relaxation of a wire, in VASP, 2 runs (27 atoms): 1,003 to 2,842 s each on 32 vCPUs (AMD EPYC, Intel Xeon).", "r²SCAN single point of a wire, in VASP, 5 runs (27 atoms): 509 to 2,895 s each on 32 vCPUs (AMD EPYC, Intel Xeon).", "r²SCAN relaxation of a wire, in VASP, which ended unfinished (27 atoms): 2,574 s on 32 vCPUs (AMD EPYC).", "r²SCAN bands of a wire, in VASP (27 atoms): 2,884 s on 32 vCPUs (AMD EPYC).", "r²SCAN single point of a bulk crystal, in VASP (9 atoms): 678 s on 16 vCPUs (AMD EPYC).", "PBEsol bands of a wire, in VASP (27 atoms): 1,554 s on 32 vCPUs (Intel Xeon).", "PBEsol single point of a wire, in VASP (27 atoms): 285 s on 32 vCPUs (AMD EPYC).", "PBEsol single point of a bulk crystal, in VASP (9 atoms): 144 s on 16 vCPUs (AMD EPYC).", "RPBE bands of a wire, in VASP (27 atoms): 1,586 s on 32 vCPUs (AMD EPYC).", "RPBE single point of a wire, in VASP (27 atoms): 360 s on 32 vCPUs (AMD EPYC).", "RPBE single point of a bulk crystal, in VASP (9 atoms): 231 s on 16 vCPUs (AMD EPYC)."]}